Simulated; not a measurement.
{"formula": "BaGeTeO6", "space_group": "P-6c2", "property": "refractive index and optical absorption", "method": {"name": "r²SCAN by independent particles, moved to HSE06's gap, without excitons, local fields, phonons or spin–orbit coupling", "program": "dft", "known_error": "In our tests on 54 crystals with direct gaps over 1.2 eV, it missed the refractive index measured below the gap by 3% on average, while Abbe numbers were about a quarter too high, and absorption near the edge was often only half the measured."}, "notes": ["If p, d or f levels of Te form a band edge, spin–orbit coupling mixes them, which can brighten a weak or forbidden transition, though not one that parity forbids.", "The remaining notes are on the crystal's structure and ground state.", "The gap in r²SCAN is typically 20 to 30% too narrow, by our tests."], "structure": {"cell": {"a": 5.109, "c": 11.666}, "sites": [["Ba", "2b", 0, 0, 0.25], ["Ge", "2c", "1/3", "2/3", 0], ["Te", "2e", "2/3", "1/3", 0], ["O", "12l", 0.0039, 0.3885, 0.093]], "relaxed_in": "r²SCAN", "starting_structure": "a calculated one from the Open Quantum Materials Database"}, "values": {"refractive_index_at_long_wavelengths": 1.79, "electronic_permittivity": 3.21, "refractive_index_at_589_nm": 1.81, "refractive_index_at_589_nm_by_polarisation": {"across c": 1.82, "along c": 1.8}, "birefringence_at_long_wavelengths": 0.022, "birefringence_at_589_nm": 0.024, "abbe_number": 49, "onset_of_direct_absorption_at_1_per_μm_eV": 5.61, "onset_above_band_gap_eV": 0.66, "onset_of_direct_absorption_at_10_per_μm_eV": 5.9, "direct_absorption_at_589_nm_per_μm": 0, "efficiency_of_an_ideal_solar_cell_0.5_μm_thick_by_direct_absorption_percent": 0.0}, "ground_state": {"method": "r²SCAN", "program": "dft", "energy_above_hull_meV_per_atom": 0, "magnetic_order": "none"}, "notes_on_the_results": {"notes": ["Every transition is moved up by 1.11 eV, which makes the least direct gap 5.26 eV, as in HSE06. The band gap in HSE06 is 4.95 eV, and without phonons nothing is absorbed between the two.", "The transition across r²SCAN's least direct gap, at Γ, is forbidden or nearly so: its Kane energy 2|p|²/m is under 0.01 eV. The first transition at that point whose mean Kane energy is 1 eV or more lies 0.40 eV higher.", "Direct absorption that is under 1 per μm, but can still matter in a thick piece, begins at the least direct gap of 5.26 eV.", "The polarisations' onsets lie close together: their spread, from where one reaches 1 per μm to where all do, is 0.02 eV.", "Up to 12 eV, the mean ε₂, smoothed, has peaks of 2.1 at 7.0 eV, 4.4 at 9.8 eV, 5.0 at 10.7 eV and 4.9 at 11.6 eV.", "The onsets share the error of HSE06's gap. In our tests on crystals other than halides to which it gave 4 to 6 eV, HSE06 missed 14 measured band gaps by 0.4 eV on average, nearly always too narrow, and 28 edges of absorption by as much, either way."]}, "run_times": {"this_property": ["HSE06 single point with band energies (18 atoms, 32 k-points, bands at 1 k-point): 53 s on 16 vCPUs (Intel Xeon).", "r²SCAN single point with independent-particle optics, 2 runs (18 atoms, 108 k-points): 32 s (1 k-point for the optics, 42 empty bands) and 5.8 min (66 empty bands) on 4 vCPUs (AMD EPYC).", "Together these used 39 vCPU-minutes."]}}